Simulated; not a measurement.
{"formula": "Rb(HF)(H2PO4)", "space_group": "Pna2_1", "property": "infrared spectrum", "method": {"name": "r²SCAN, from the harmonic vibrations at Γ and the Born charges", "program": "dft", "known_error": "In our tests of r²SCAN on 200 measured infrared and Raman lines of 41 crystals, half of the frequencies were within 1.6% and nine in ten within 7%, soft ones worst, but no intensity was compared with a measurement."}, "notes": ["By symmetry, the optical modes are 30A2, seen in Raman spectra alone; and 29A1 + 29B1 + 29B2, seen in both Raman and infrared spectra.", "Only a few kinds of bond are examined in naming a mode's motion, so it may also stretch others.", "The lines are at their harmonic, transverse frequencies. Stability away from Γ wasn't calculated. Intensities are areas, averaged over directions and for a mole of the formula as it's written. A relative one has the largest as 100, and is null where symmetry forbids the line. Brackets give the direction of the field that is absorbed. Only the main shares of the kinetic energy are given.", "The remaining notes are on the crystal's structure and ground state.", "The gap in r²SCAN is typically 20 to 30% too narrow, by our tests."], "caution": "Some of these results are doubtful; see the notes after them.", "values": {"infrared_active_lines": 87, "strongest_line_cm-1": 2680, "its_intensity_km_per_mol": 2975, "total_intensity_km_per_mol": 16100, "highest_polar_longitudinal_frequency_cm-1": 2883, "lines": [{"frequency_cm-1": 31, "symmetry": "A1 (∥ c)", "relative_intensity": 0, "raman_active": true, "kinetic_energy": "Rb 41%, O 29%, F 16%"}, {"frequency_cm-1": 32, "symmetry": "A2", "relative_intensity": null, "raman_active": true, "kinetic_energy": "Rb 68%, O 16%"}, {"frequency_cm-1": 38, "symmetry": "B2 (∥ b)", "relative_intensity": 0, "raman_active": true, "kinetic_energy": "Rb 35%, F 31%, O 28%"}, {"frequency_cm-1": 45, "symmetry": "B1 (∥ a)", "relative_intensity": 0, "raman_active": true, "kinetic_energy": "Rb 52%, F 44%"}, {"frequency_cm-1": 47, "symmetry": "A1 (∥ c)", "relative_intensity": 0, "raman_active": true, "kinetic_energy": "Rb 67%, F 17%"}, {"frequency_cm-1": 51, "symmetry": "A1 (∥ c)", "relative_intensity": 0, "raman_active": true, "kinetic_energy": "O 38%, Rb 30%, P 18%", "motion": "shifts H₂PO₄ groups"}, {"frequency_cm-1": 51, "symmetry": "B2 (∥ b)", "relative_intensity": 0, "raman_active": true, "kinetic_energy": "F 45%, Rb 39%"}, {"frequency_cm-1": 52, "symmetry": "A2", "relative_intensity": null, "raman_active": true, "kinetic_energy": "F 54%, Rb 22%, O 17%", "motion": "shifts HF groups"}, {"frequency_cm-1": 55, "symmetry": "B1 (∥ a)", "relative_intensity": 0, "raman_active": true, "kinetic_energy": "O 48%, P 23%, Rb 18%", "motion": "shifts H₂PO₄ groups"}, {"frequency_cm-1": 58, "symmetry": "A2", "relative_intensity": null, "raman_active": true, "kinetic_energy": "O 40%, F 29%, P 20%", "motion": "shifts H₂PO₄ groups"}, {"frequency_cm-1": 62, "symmetry": "B2 (∥ b)", "relative_intensity": 0, "raman_active": true, "kinetic_energy": "Rb 43%, F 27%, O 20%"}, {"frequency_cm-1": 62, "symmetry": "A2", "relative_intensity": null, "raman_active": true, "kinetic_energy": "O 39%, Rb 36%, P 18%", "motion": "shifts H₂PO₄ groups"}, {"frequency_cm-1": 66, "symmetry": "A1 (∥ c)", "relative_intensity": 0, "raman_active": true, "kinetic_energy": "F 47%, O 30%"}, {"frequency_cm-1": 70, "symmetry": "B1 (∥ a)", "relative_intensity": 0, "raman_active": true, "kinetic_energy": "F 31%, Rb 28%, O 26%"}, {"frequency_cm-1": 75, "symmetry": "B1 (∥ a)", "relative_intensity": 0, "raman_active": true, "kinetic_energy": "Rb 49%, O 25%, F 16%"}, {"frequency_cm-1": 77, "symmetry": "A2", "relative_intensity": null, "raman_active": true, "kinetic_energy": "Rb 86%"}, {"frequency_cm-1": 83, "symmetry": "A1 (∥ c)", "relative_intensity": 0, "raman_active": true, "kinetic_energy": "Rb 34%, O 29%, F 23%"}, {"frequency_cm-1": 90, "symmetry": "B2 (∥ b)", "relative_intensity": 0, "raman_active": true, "kinetic_energy": "O 44%, Rb 35%"}, {"frequency_cm-1": 93, "symmetry": "B1 (∥ a)", "relative_intensity": 0, "raman_active": true, "kinetic_energy": "O 50%, P 25%", "motion": "shifts H₂PO₄ groups"}, {"frequency_cm-1": 93, "symmetry": "A2", "relative_intensity": null, "raman_active": true, "kinetic_energy": "O 80%"}, {"frequency_cm-1": 94, "symmetry": "A1 (∥ c)", "relative_intensity": 0, "raman_active": true, "kinetic_energy": "F 75%", "motion": "shifts HF groups"}, {"frequency_cm-1": 95, "symmetry": "B2 (∥ b)", "relative_intensity": 0, "raman_active": true, "kinetic_energy": "O 45%, Rb 26%, F 23%"}, {"frequency_cm-1": 97, "symmetry": "B1 (∥ a)", "relative_intensity": 0, "raman_active": true, "kinetic_energy": "F 76%, Rb 16%", "motion": "shifts HF groups"}, {"frequency_cm-1": 98, "symmetry": "A2", "relative_intensity": null, "raman_active": true, "kinetic_energy": "O 38%, F 31%, Rb 28%"}, {"frequency_cm-1": 100, "symmetry": "B2 (∥ b)", "relative_intensity": 0, "raman_active": true, "kinetic_energy": "F 42%, O 40%, Rb 18%"}, {"frequency_cm-1": 103, "symmetry": "A2", "relative_intensity": null, "raman_active": true, "kinetic_energy": "F 61%, O 27%", "motion": "shifts HF groups"}, {"frequency_cm-1": 108, "symmetry": "B2 (∥ b)", "relative_intensity": 0, "raman_active": true, "kinetic_energy": "Rb 60%, O 29%"}, {"frequency_cm-1": 109, "symmetry": "B1 (∥ a)", "relative_intensity": 0, "raman_active": true, "kinetic_energy": "O 78%", "motion": "turns H₂PO₄ groups"}, {"frequency_cm-1": 111, "symmetry": "A1 (∥ c)", "relative_intensity": 0, "raman_active": true, "kinetic_energy": "O 78%", "motion": "turns H₂PO₄ groups"}, {"frequency_cm-1": 116, "symmetry": "B1 (∥ a)", "relative_intensity": 0, "raman_active": true, "kinetic_energy": "Rb 70%, O 23%"}, {"frequency_cm-1": 121, "symmetry": "A1 (∥ c)", "relative_intensity": 1, "raman_active": true, "kinetic_energy": "Rb 49%, O 40%"}, {"frequency_cm-1": 124, "symmetry": "A2", "relative_intensity": null, "raman_active": true, "kinetic_energy": "O 49%, Rb 34%"}, {"frequency_cm-1": 125, "symmetry": "B2 (∥ b)", "relative_intensity": 0, "raman_active": true, "kinetic_energy": "O 61%, F 20%, P 16%"}, {"frequency_cm-1": 136, "symmetry": "A1 (∥ c)", "relative_intensity": 0, "raman_active": true, "kinetic_energy": "O 92%", "motion": "turns H₂PO₄ groups"}, {"frequency_cm-1": 137, "symmetry": "B1 (∥ a)", "relative_intensity": 0, "raman_active": true, "kinetic_energy": "O 95%", "motion": "turns H₂PO₄ groups"}, {"frequency_cm-1": 161, "symmetry": "B2 (∥ b)", "relative_intensity": 0, "raman_active": true, "kinetic_energy": "O 84%", "motion": "turns H₂PO₄ groups"}, {"frequency_cm-1": 164, "symmetry": "A2", "relative_intensity": null, "raman_active": true, "kinetic_energy": "O 82%", "motion": "turns H₂PO₄ groups"}, {"frequency_cm-1": 182, "symmetry": "A1 (∥ c)", "relative_intensity": 0, "raman_active": true, "kinetic_energy": "O 76%, F 19%", "motion": "turns H₂PO₄ groups"}, {"frequency_cm-1": 182, "symmetry": "B1 (∥ a)", "relative_intensity": 0, "raman_active": true, "kinetic_energy": "O 75%, F 19%", "motion": "turns H₂PO₄ groups"}, {"frequency_cm-1": 256, "symmetry": "A2", "relative_intensity": null, "raman_active": true, "kinetic_energy": "O 63%, P 18%, F 16%"}, {"frequency_cm-1": 256, "symmetry": "B2 (∥ b)", "relative_intensity": 0, "raman_active": true, "kinetic_energy": "O 65%, P 19%"}, {"frequency_cm-1": 317, "symmetry": "B2 (∥ b)", "relative_intensity": 1, "raman_active": true, "kinetic_energy": "O 72%, F 24%", "motion": "bends H₂PO₄ groups"}, {"frequency_cm-1": 321, "symmetry": "A2", "relative_intensity": null, "raman_active": true, "kinetic_energy": "O 72%, F 22%", "motion": "bends H₂PO₄ groups"}, {"frequency_cm-1": 334, "symmetry": "A1 (∥ c)", "relative_intensity": 0, "raman_active": true, "kinetic_energy": "O 63%, F 34%"}, {"frequency_cm-1": 342, "symmetry": "B1 (∥ a)", "relative_intensity": 1, "raman_active": true, "kinetic_energy": "O 70%, F 27%"}, {"frequency_cm-1": 375, "symmetry": "A1 (∥ c)", "relative_intensity": 0, "raman_active": true, "kinetic_energy": "O 71%, F 17%", "motion": "bends H₂PO₄ groups"}, {"frequency_cm-1": 379, "symmetry": "B1 (∥ a)", "relative_intensity": 0, "raman_active": true, "kinetic_energy": "O 63%, F 26%", "motion": "bends H₂PO₄ groups"}, {"frequency_cm-1": 387, "symmetry": "A2", "relative_intensity": null, "raman_active": true, "kinetic_energy": "O 66%, F 23%"}, {"frequency_cm-1": 387, "symmetry": "B2 (∥ b)", "relative_intensity": 0, "raman_active": true, "kinetic_energy": "O 66%, F 22%", "motion": "bends H₂PO₄ groups"}, {"frequency_cm-1": 395, "symmetry": "A2", "relative_intensity": null, "raman_active": true, "kinetic_energy": "O 93%", "motion": "bends H₂PO₄ groups"}, {"frequency_cm-1": 396, "symmetry": "B2 (∥ b)", "relative_intensity": 3, "raman_active": true, "kinetic_energy": "O 91%", "motion": "bends H₂PO₄ groups"}, {"frequency_cm-1": 415, "symmetry": "A1 (∥ c)", "relative_intensity": 0, "raman_active": true, "kinetic_energy": "O 94%", "motion": "bends H₂PO₄ groups"}, {"frequency_cm-1": 415, "symmetry": "B1 (∥ a)", "relative_intensity": 2, "raman_active": true, "kinetic_energy": "O 94%", "motion": "bends H₂PO₄ groups"}, {"frequency_cm-1": 491, "symmetry": "A1 (∥ c)", "relative_intensity": 0, "raman_active": true, "kinetic_energy": "O 69%, P 27%", "motion": "bends H₂PO₄ groups"}, {"frequency_cm-1": 491, "symmetry": "B1 (∥ a)", "relative_intensity": 7, "raman_active": true, "kinetic_energy": "O 69%, P 27%", "motion": "bends H₂PO₄ groups"}, {"frequency_cm-1": 505, "symmetry": "A2", "relative_intensity": null, "raman_active": true, "kinetic_energy": "O 71%, P 23%", "motion": "bends H₂PO₄ groups"}, {"frequency_cm-1": 505, "symmetry": "B2 (∥ b)", "relative_intensity": 3, "raman_active": true, "kinetic_energy": "O 71%, P 23%", "motion": "bends H₂PO₄ groups"}, {"frequency_cm-1": 532, "symmetry": "A1 (∥ c)", "relative_intensity": 0, "raman_active": true, "kinetic_energy": "O 75%, P 19%", "motion": "bends H₂PO₄ groups"}, {"frequency_cm-1": 533, "symmetry": "B1 (∥ a)", "relative_intensity": 0, "raman_active": true, "kinetic_energy": "O 75%, P 19%", "motion": "bends H₂PO₄ groups"}, {"frequency_cm-1": 536, "symmetry": "A2", "relative_intensity": null, "raman_active": true, "kinetic_energy": "O 76%, P 19%", "motion": "bends H₂PO₄ groups"}, {"frequency_cm-1": 539, "symmetry": "B2 (∥ b)", "relative_intensity": 1, "raman_active": true, "kinetic_energy": "O 77%, P 18%", "motion": "bends H₂PO₄ groups"}, {"frequency_cm-1": 548, "symmetry": "B1 (∥ a)", "relative_intensity": 1, "raman_active": true, "kinetic_energy": "O 65%, P 24%", "motion": "bends H₂PO₄ groups"}, {"frequency_cm-1": 549, "symmetry": "A1 (∥ c)", "relative_intensity": 0, "raman_active": true, "kinetic_energy": "O 63%, P 25%", "motion": "bends H₂PO₄ groups"}, {"frequency_cm-1": 566, "symmetry": "B2 (∥ b)", "relative_intensity": 2, "raman_active": true, "kinetic_energy": "O 68%, P 22%", "motion": "bends H₂PO₄ groups"}, {"frequency_cm-1": 567, "symmetry": "A2", "relative_intensity": null, "raman_active": true, "kinetic_energy": "O 66%, P 23%", "motion": "bends H₂PO₄ groups"}, {"frequency_cm-1": 877, "symmetry": "B2 (∥ b)", "relative_intensity": 0, "raman_active": true, "kinetic_energy": "H 86%", "motion": "bends H₂PO₄ groups"}, {"frequency_cm-1": 881, "symmetry": "A2", "relative_intensity": null, "raman_active": true, "kinetic_energy": "H 86%", "motion": "bends H₂PO₄ groups"}, {"frequency_cm-1": 896, "symmetry": "A1 (∥ c)", "relative_intensity": 0, "raman_active": true, "kinetic_energy": "H 90%", "motion": "bends H₂PO₄ groups"}, {"frequency_cm-1": 896, "symmetry": "B1 (∥ a)", "relative_intensity": 5, "raman_active": true, "kinetic_energy": "H 89%", "motion": "bends H₂PO₄ groups"}, {"frequency_cm-1": 909, "symmetry": "A2", "relative_intensity": null, "raman_active": true, "kinetic_energy": "O 84%", "motion": "stretches P–O symmetrically"}, {"frequency_cm-1": 910, "symmetry": "B2 (∥ b)", "relative_intensity": 0, "raman_active": true, "kinetic_energy": "O 85%", "motion": "stretches P–O symmetrically"}, {"frequency_cm-1": 930, "symmetry": "A1 (∥ c)", "relative_intensity": 3, "raman_active": true, "kinetic_energy": "O 81%", "motion": "stretches P–O symmetrically"}, {"frequency_cm-1": 936, "symmetry": "B1 (∥ a)", "relative_intensity": 1, "raman_active": true, "kinetic_energy": "O 62%, H 31%", "motion": "stretches P–O"}, {"frequency_cm-1": 939, "symmetry": "A1 (∥ c)", "relative_intensity": 0, "raman_active": true, "kinetic_energy": "H 45%, O 36%, P 19%"}, {"frequency_cm-1": 940, "symmetry": "B1 (∥ a)", "relative_intensity": 4, "raman_active": true, "kinetic_energy": "O 59%, H 26%, P 16%", "motion": "stretches P–O"}, {"frequency_cm-1": 960, "symmetry": "B2 (∥ b)", "relative_intensity": 25, "raman_active": true, "kinetic_energy": "O 51%, P 37%", "motion": "stretches P–O antisymmetrically"}, {"frequency_cm-1": 960, "symmetry": "A2", "relative_intensity": null, "raman_active": true, "kinetic_energy": "O 53%, P 37%", "motion": "stretches P–O"}, {"frequency_cm-1": 976, "symmetry": "A1 (∥ c)", "relative_intensity": 0, "raman_active": true, "kinetic_energy": "O 40%, H 32%, P 28%", "motion": "stretches P–O"}, {"frequency_cm-1": 978, "symmetry": "B1 (∥ a)", "relative_intensity": 0, "raman_active": true, "kinetic_energy": "O 38%, H 34%, P 28%", "motion": "stretches P–O antisymmetrically"}, {"frequency_cm-1": 979, "symmetry": "A2", "relative_intensity": null, "raman_active": true, "kinetic_energy": "H 87%", "motion": "bends H₂PO₄ groups"}, {"frequency_cm-1": 980, "symmetry": "B2 (∥ b)", "relative_intensity": 6, "raman_active": true, "kinetic_energy": "H 86%", "motion": "bends H₂PO₄ groups"}, {"frequency_cm-1": 1003, "symmetry": "A1 (∥ c)", "relative_intensity": 3, "raman_active": true, "kinetic_energy": "O 54%, H 23%, P 23%", "motion": "stretches P–O"}, {"frequency_cm-1": 1008, "symmetry": "B1 (∥ a)", "relative_intensity": 21, "raman_active": true, "kinetic_energy": "O 53%, P 27%, H 20%", "motion": "stretches P–O"}, {"frequency_cm-1": 1064, "symmetry": "B2 (∥ b)", "relative_intensity": 2, "raman_active": true, "kinetic_energy": "H 50%, O 33%, P 17%"}, {"frequency_cm-1": 1070, "symmetry": "A2", "relative_intensity": null, "raman_active": true, "kinetic_energy": "H 43%, O 37%, P 20%", "motion": "stretches P–O"}, {"frequency_cm-1": 1077, "symmetry": "A1 (∥ c)", "relative_intensity": 4, "raman_active": true, "kinetic_energy": "H 95%", "motion": "turns HF groups"}, {"frequency_cm-1": 1081, "symmetry": "A2", "relative_intensity": null, "raman_active": true, "kinetic_energy": "H 59%, O 26%"}, {"frequency_cm-1": 1081, "symmetry": "B1 (∥ a)", "relative_intensity": 3, "raman_active": true, "kinetic_energy": "H 96%", "motion": "turns HF groups"}, {"frequency_cm-1": 1089, "symmetry": "B2 (∥ b)", "relative_intensity": 3, "raman_active": true, "kinetic_energy": "H 65%, O 22%", "motion": "turns HF groups"}, {"frequency_cm-1": 1106, "symmetry": "B1 (∥ a)", "relative_intensity": 2, "raman_active": true, "kinetic_energy": "H 97%", "motion": "turns HF groups"}, {"frequency_cm-1": 1107, "symmetry": "A1 (∥ c)", "relative_intensity": 0, "raman_active": true, "kinetic_energy": "H 97%", "motion": "turns HF groups"}, {"frequency_cm-1": 1114, "symmetry": "A2", "relative_intensity": null, "raman_active": true, "kinetic_energy": "H 95%", "motion": "turns HF groups"}, {"frequency_cm-1": 1117, "symmetry": "B2 (∥ b)", "relative_intensity": 3, "raman_active": true, "kinetic_energy": "H 82%", "motion": "turns HF groups"}, {"frequency_cm-1": 1137, "symmetry": "A1 (∥ c)", "relative_intensity": 15, "raman_active": true, "kinetic_energy": "O 55%, P 33%", "motion": "stretches P–O"}, {"frequency_cm-1": 1138, "symmetry": "A2", "relative_intensity": null, "raman_active": true, "kinetic_energy": "O 51%, P 34%", "motion": "stretches P–O"}, {"frequency_cm-1": 1150, "symmetry": "B2 (∥ b)", "relative_intensity": 8, "raman_active": true, "kinetic_energy": "O 49%, P 33%, H 18%", "motion": "stretches P–O antisymmetrically"}, {"frequency_cm-1": 1170, "symmetry": "B1 (∥ a)", "relative_intensity": 2, "raman_active": true, "kinetic_energy": "O 47%, P 27%, H 26%", "motion": "stretches P–O"}, {"frequency_cm-1": 1228, "symmetry": "A1 (∥ c)", "relative_intensity": 0, "raman_active": true, "kinetic_energy": "H 93%", "motion": "bends H₂PO₄ groups"}, {"frequency_cm-1": 1229, "symmetry": "B1 (∥ a)", "relative_intensity": 2, "raman_active": true, "kinetic_energy": "H 93%", "motion": "bends H₂PO₄ groups"}, {"frequency_cm-1": 1247, "symmetry": "B2 (∥ b)", "relative_intensity": 2, "raman_active": true, "kinetic_energy": "H 93%", "motion": "bends H₂PO₄ groups"}, {"frequency_cm-1": 1253, "symmetry": "A2", "relative_intensity": null, "raman_active": true, "kinetic_energy": "H 94%", "motion": "bends H₂PO₄ groups"}, {"frequency_cm-1": 1256, "symmetry": "A2", "relative_intensity": null, "raman_active": true, "kinetic_energy": "H 87%", "motion": "bends H₂PO₄ groups"}, {"frequency_cm-1": 1261, "symmetry": "B2 (∥ b)", "relative_intensity": 0, "raman_active": true, "kinetic_energy": "H 83%", "motion": "bends H₂PO₄ groups"}, {"frequency_cm-1": 1276, "symmetry": "A1 (∥ c)", "relative_intensity": 10, "raman_active": true, "kinetic_energy": "H 83%", "motion": "bends H₂PO₄ groups"}, {"frequency_cm-1": 1306, "symmetry": "B1 (∥ a)", "relative_intensity": 0, "raman_active": true, "kinetic_energy": "H 68%, O 17%, P 15%", "motion": "bends H₂PO₄ groups"}, {"frequency_cm-1": 2299, "symmetry": "A1 (∥ c)", "relative_intensity": 43, "raman_active": true, "kinetic_energy": "H 92%", "motion": "stretches H–F"}, {"frequency_cm-1": 2320, "symmetry": "A2", "relative_intensity": null, "raman_active": true, "kinetic_energy": "H 92%", "motion": "stretches H–F"}, {"frequency_cm-1": 2330, "symmetry": "B2 (∥ b)", "relative_intensity": 62, "raman_active": true, "kinetic_energy": "H 92%", "motion": "stretches H–F"}, {"frequency_cm-1": 2353, "symmetry": "B1 (∥ a)", "relative_intensity": 29, "raman_active": true, "kinetic_energy": "H 93%", "motion": "stretches H–F"}, {"frequency_cm-1": 2607, "symmetry": "A1 (∥ c)", "relative_intensity": 0, "raman_active": true, "kinetic_energy": "H 93%", "motion": "stretches O–H"}, {"frequency_cm-1": 2607, "symmetry": "B1 (∥ a)", "relative_intensity": 84, "raman_active": true, "kinetic_energy": "H 93%", "motion": "stretches O–H"}, {"frequency_cm-1": 2680, "symmetry": "B2 (∥ b)", "relative_intensity": 100, "raman_active": true, "kinetic_energy": "H 92%", "motion": "stretches O–H"}, {"frequency_cm-1": 2683, "symmetry": "A2", "relative_intensity": null, "raman_active": true, "kinetic_energy": "H 92%", "motion": "stretches O–H"}, {"frequency_cm-1": 2762, "symmetry": "A1 (∥ c)", "relative_intensity": 10, "raman_active": true, "kinetic_energy": "H 92%", "motion": "stretches O–H"}, {"frequency_cm-1": 2774, "symmetry": "B1 (∥ a)", "relative_intensity": 38, "raman_active": true, "kinetic_energy": "H 92%", "motion": "stretches O–H"}, {"frequency_cm-1": 2833, "symmetry": "B2 (∥ b)", "relative_intensity": 19, "raman_active": true, "kinetic_energy": "H 93%", "motion": "stretches O–H"}, {"frequency_cm-1": 2853, "symmetry": "A2", "relative_intensity": null, "raman_active": true, "kinetic_energy": "H 93%", "motion": "stretches O–H"}]}, "structure": {"cell": {"a": 9.032, "b": 4.628, "c": 11.954}, "sites": [["Rb", "4a", 0.1544, 0.1307, 0], ["H", "4a", 0.1025, 0.8644, 0.2923], ["H", "4a", 0.1027, 0.2493, 0.595], ["H", "4a", 0.214, 0.6801, 0.7909], ["P", "4a", 0.0222, 0.4221, 0.2552], ["O", "4a", 0.0249, 0.4695, 0.6421], ["O", "4a", 0.0988, 0.6645, 0.3273], ["O", "4a", 0.1135, 0.673, 0.8292], ["O", "4a", 0.1287, 0.1684, 0.2474], ["F", "4a", 0.1579, 0.0996, 0.5492]], "relaxed_in": "r²SCAN", "starting_structure": "a measured one from the Crystallography Open Database"}, "ground_state": {"method": "r²SCAN", "program": "dft", "energy_above_hull_meV_per_atom": 0, "magnetic_order": "none"}, "notes_on_the_results": {"notes": ["The second strongest line, at 2607 cm⁻¹, is 84% as strong as the strongest, so a small error could make them change places.", "The Born charges, as means over directions and each element's atoms, are 1.24 for Rb, 0.89 for H, 3.28 for P, −1.55 for O and −1.00 for F. A line's dipole needn't follow from the mean Born charges, since their principal values run from 0.27 to 2.13 for H, from −2.65 to −0.86 for O and from −1.66 to −0.61 for F.", "A proton lies in a short hydrogen bond, which harmonic vibrations describe poorly."]}, "run_times": {"this_property": ["r²SCAN DFPT Γ-point phonons, permittivity and Born charges with their ground state (40 atoms, 24 k-points, further k-points of its own for the field's response): 2.4 min on 16 vCPUs (Intel Xeon)."]}}